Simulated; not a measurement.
{"formula": "Ba2YSb2", "space_group": "Ibam", "property": "Mössbauer parameters", "of": {"nucleus": "121Sb"}, "method": {"name": "r²SCAN+rVV10", "program": "dft", "known_error": "In our tests its isomer shifts missed 16 measured ones by 0.5 mm/s on average, and its quadrupole couplings missed 83 measured ones of various elements, three of them Sb's, by 10% in the median."}, "notes": ["The parameters are for atoms at rest. Velocities are for the γ ray of 37.13 keV. The coupling is eQVzz, for the ground level's tabulated quadrupole moment Q of −543 mb (Stone, IAEA, INDC(NDS)-0833, 2021).", "The hyperfine field rests on the calculated magnetic order, leaves out its orbital and dipolar parts, and isn't given as a value. At Sb in Pd₂MnSb it was 15% too large (Phys. Rev. C 13, OSTI 7362589).", "The isomer shift is against InSb, from the density at the nucleus by a straight line that is fitted to the measured shifts of 16 sites. In our tests that line put InSb itself at +0.47 mm/s, and not at zero. How well it ranks similar crystals hasn't been tested.", "Spin–orbit coupling is left out, which can move the gradients at and beside Sb. In our tests it moved some heavy elements' by next to nothing, and Bi's in Bi₂Se₃ by over half.", "The gradients are those of the magnetic state, whose order, uneven filling of the orbitals or slight distortion can give a site a gradient or an asymmetry that the structure's symmetry forbids.", "The remaining notes are on the crystal's structure and ground state.", "r²SCAN+rVV10 can give a metal moments that are too large, or that the real one lacks, and can choose the wrong order."], "caution": "The crystal's structure or ground state is in some doubt; see the notes after the results.", "values": {"sites": {"Sb": {"isomer_shift_mm_per_s": 1.26, "quadrupole_coupling_mm_per_s": -3.0, "Vzz_1e21_V_per_m2": 6.85, "asymmetry": 0.35, "Vzz_axis": "at 82° to its shortest bond (to Y)", "contact_hyperfine_field_T": null}}}, "structure": {"cell": {"a": 8.214, "b": 14.021, "c": 7.085}, "sites": [["Ba", "8j", 0.1573, 0.354, 0], ["Y", "4a", 0, 0, 0.25], ["Sb", "8j", 0.2351, 0.1108, 0]], "relaxed_in": "r²SCAN+rVV10", "starting_structure": "a calculated one from the Alexandria database"}, "ground_state": {"method": "r²SCAN+rVV10", "program": "dft", "energy_above_hull_meV_per_atom": 113, "magnetic_order": "antiferromagnetic", "kind_of_order_is_decided_in_this_method": false}, "notes_on_the_results": {"notes": ["At Sb the calculation gives a contact hyperfine field of size 4.2 T.", "By Löwdin's projections, Sb's valence shell holds 1.53 s and 4.01 p electrons, of which the p orbital along the axis of Vzz holds 1.33 electrons, and the two across it 1.34 each on average. These counts move charge from anions to cations, so they compare only between sites with like neighbours, and to about 0.03 electron. In our tests an imbalance of under 0.2 electron followed the gradient poorly. In a few test crystals an s electron was worth about −19 mm/s of shift, and a p electron +1.", "The remaining notes are on the crystal's structure and ground state.", "The magnetic order is undecided, since the lowest states are too close to rank with confidence."]}, "run_times": {"this_property": ["r²SCAN+rVV10 single point with electric field gradients, 2 runs (20 atoms, spin-polarised): 89 s (108 k-points) and 2.9 min (252 k-points) on 16 vCPUs (Intel Xeon).", "r²SCAN+rVV10 single point (20 atoms, 120 k-points, spin-polarised): 2.3 min on 16 vCPUs (Intel Xeon).", "Together these used 1.8 vCPU-hours."]}}